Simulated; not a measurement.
{"formula": "Hf4BN3", "space_group": "Pm-3m", "property": "optical response and colour of a metal", "method": {"name": "r²SCAN", "program": "dft", "known_error": "In our tests on 21 metals, its reflectance near 633 nm missed the measured one by 4 percentage points in the median, but by 19 to 28 in copper, TiN and AuAl₂, and in an earlier test by 38 in VN."}, "notes": ["The spectrum is that of independent particles, without local fields or spin–orbit coupling. The free electrons' damping isn't calculated, but taken as 0.1 eV. The transitions between bands are smeared by 0.1 eV, and their lifetimes, which would smooth peaks and dips, are left out.", "A reflectance is a flat surface's at normal incidence, and the colour is that of its mirror reflection in daylight. They and ε are means over polarisations. The film is free-standing and has that mean ε, and the sunlight is AM1.5G. The sphere is far smaller than the wavelength, and a value for a range is a mean over photon energy. The dip is the lowest clear local minimum from 390 to 750 nm, and its place is only rough.", "The lowest plasmon is taken as the first energy at which ε₁ rises through zero with an ε₂ under 2, or under 5 if that zero is sharp. The strongest peak of energy loss can lie far higher. Over 8 eV ε₁ often grazes zero, so the plasmon can be many eV wide, and another zero could have counted. Its energy hasn't been tested against measurement."], "structure": {"cell": {"a": 4.592}, "sites": [["Hf", "1a", 0, 0, 0], ["Hf", "3c", 0, 0.5, 0.5], ["B", "1b", 0.5, 0.5, 0.5], ["N", "3d", 0.5, 0, 0]], "relaxed_in": "r²SCAN", "starting_structure": "a calculated one, made by putting other elements into a structure from the Materials Project or the Crystallography Open Database and relaxing it with the learned potential PET-OMat"}, "values": {"unscreened_plasma_energy_of_free_electrons_eV": 5.73, "lowest_plasmon_eV": 18.94, "interband_onset_eV": null, "reflectance_percent": {"450 nm": 35, "550 nm": 47, "633 nm": 51, "650 nm": 50}, "permittivity_at_633_nm": {"ε1": -3.2, "ε2": 12}, "dip_in_reflectance": {"wavelength_nm": 680, "reflectance_percent": 48}, "interband_ε2": {"0.5 eV": 44, "0.75 eV": 47, "1 eV": 28, "1.25 eV": 9.3, "1.5 eV": 6.5, "2 eV": 11, "3 eV": 6.3, "5 eV": 7.1}, "plasmonic_quality_−ε1/ε2_at_633_nm": 0.27, "colour_CIELAB": {"L*": 75, "a*": 1, "b*": 14, "C*": 14}, "sunlight_absorbed_by_an_opaque_piece_percent": 39, "daylight_through_a_10_nm_film_percent": 44, "absorption_of_a_small_sphere_in_water_um2_per_um3": {"400 to 700 nm": 29, "700 to 1350 nm": 8.0}, "mean_interband_ε2_from_800_to_2500_nm": 26}, "ground_state": {"method": "r²SCAN", "program": "dft", "energy_above_hull_meV_per_atom": 0, "magnetic_order": "none"}, "notes_on_the_results": {"notes": ["The mean ε₁ first rises through zero at 2.69 eV, but with an ε₂ of 6.9 that is too damped to count as a plasmon. The lowest zero that is sharp, or has little loss, is the plasmon at 18.94 eV.", "Up to 8 eV, the mean ε₂ of the transitions between bands has local peaks of 11 at 2.0 eV and 8.7 at 5.5 eV. It is already over 1 at 0.3 eV, the lowest energy that is looked at, so no onset is given. A clear window, in which it stays under 1 just above the plasmon, is looked for only where the plasmon lies under 5 eV.", "Between 0.5 and 5 eV, a small sphere of it in water absorbs with its most prominent peak at 3.08 eV, where its cross-section for each volume is 36 μm² per μm³ and ε is 0.86 + 6.0i. The sphere's plasmon needs ε₁ near −3.5 and a small ε₂."]}, "run_times": {"this_property": ["r²SCAN single point with independent-particle optics (8 atoms, 686 k-points, 52 empty bands): 3.0 min on 4 vCPUs (AMD EPYC)."]}}